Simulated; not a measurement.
{"formula": "MgPd5In2", "space_group": "I4/mmm", "property": "Bader charges", "method": {"name": "r²SCAN, with Bader's analysis of the density", "program": "our DFT code", "known_error": "In our tests on over 100 crystals, our DFT code's and VASP's mean charges of an element differed by 0.01 e in the median, and by about 0.3 e at most, in perchlorates, where our DFT code's match a calculation with all the electrons."}, "notes": ["Sites are numbered by element in the order of the structure's list, and are given only where an element's atoms differ by 0.05 e or more.", "A Bader charge is not an oxidation state: in a salt it's usually smaller, and in an alloy it also counts how the atoms share the space.", "Our own script averages the atoms' charges, and gives any maximum of the density on a bond between two like atoms of a non-metal or metalloid to those atoms.", "Electrons between the atoms, as in an electride, count as an atom's unless the density has a maximum there."], "values": {"mean_charges_e": {"Mg": 1.59, "Pd": -0.58, "In": 0.66}, "charges_of_unlike_sites_e": {"Pd1": -0.32, "Pd2": -0.65}, "mean_basin_volumes_Å3": {"Mg": 5.7, "Pd": 18.8, "In": 15.7}}, "structure": {"cell": {"a": 4.681, "c": 11.946}, "sites": [["Mg", "2a", 0, 0, 0], ["Pd", "2b", 0, 0, 0.5], ["Pd", "8g", 0, 0.5, 0.1247], ["In", "4e", 0, 0, 0.2573]], "relaxed_in": "r²SCAN", "starting_structure": "a calculated one from the Alexandria database"}, "ground_state": {"method": "r²SCAN", "program": "our DFT code", "energy_above_hull_meV_per_atom": 63, "magnetic_order": "none"}, "run_times": {"this_property": ["Our DFT code, r²SCAN single point with Bader charges (8 atoms, 864 k-points): 36 s on 4 vCPUs (Intel Xeon)."]}}